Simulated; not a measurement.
{"property": "capture of carriers at a defect's level", "host": "α-quartz SiO₂", "formula": "SiO2", "space_group": "P3_221", "defect": "S on a site of O next to Zr on a site of Si", "symbol": "S_O–Zr_Si", "level": "(-1/-2)", "series": ["Capture at the levels of S_O–Zr_Si in α-quartz SiO₂", "Capture at the (-1/-2) level of S_O in α-quartz SiO₂, alone and with a neighbouring defect", "Capture at the (-1/-2) level of Zr_Si in α-quartz SiO₂, alone and with a neighbouring defect"], "method": "Every value is calculated by DFT, and not measured, in our plane-wave PAW DFT code. Each is under its method's name: the screened hybrid HSE06; DD-r²SCAN, which is r²SCAN with a share of 1/ε∞ = 0.417 of unscreened exact exchange; the middle-range hybrid HISS; or plain r²SCAN, whose gap is too narrow. The cell has 144 sites, on r²SCAN's lattice, with one mean-value k-point and smooth cutoffs centred on 510 eV (HSE06 and HISS) and 540 eV (DD-r²SCAN and r²SCAN). Each charge's start came from a search of many sites, shapes and spins in r²SCAN and HSE06, on an earlier build. HSE06 relaxed those starts. To find two states that a downhill path joins, one charge's structure is then given the other charge and relaxed. Each method relaxed both states at those spins, and followed each along the line through the minima, with closed shells kept unpolarised. Lower electronic states were searched for at both minima's structures, and not at the other points. The points take a looser SCF tolerance than the default, which moved a test's energy by under 0.2 meV. Where the carrier leaves its orbital on the defect, the difference of the two curves is extended as a straight line. Levels have Kumagai and Oba's correction (Phys. Rev. B 89, 195205), and count from that method's own band edges. The ions beyond the cell are added, as a second vibration that a point charge displaces, to the relaxation energies, Huang–Rhys factors, light, barriers and cross-sections. Cross-sections follow Alkauskas, Yan and Van de Walle (Phys. Rev. B 90, 075202), on each method's anharmonic curves. All take HSE06's electron–phonon coupling with the bands within 26 meV of the edge, uncorrected for the cell's charge, and a point charge's Sommerfeld factor at HSE06's harmonic mean mass. That analysis is by our own code. There is no spin–orbit coupling, dispersion term, vibrational entropy or narrowing of the gap by vibrations.", "lab_check": {"result": "This kind missed most of the marks that were set before it was compared with measurements. Only its levels passed. The figures are HSE06's, mostly for Si, Ge and GaN, and no gate oxide or silicon nitride was checked.", "levels": "Passed in HSE06 and DD-r²SCAN, and missed in the other two. 55 of 57 were found, and missed by 0.13 eV on average (10% of the gap), and by up to 0.67. DD-r²SCAN's missed by 0.13, HISS's by 0.18 and r²SCAN's by 0.28. Differences within a host missed by 0.14 eV, which is 90% of their mean size, though those over 0.2 eV had the right sign in 93% of pairs. The only three in oxides (Ga₂O₃ and ZnO) were all about 0.4 eV too shallow (34 to 71% of their depth). HSE06's gaps of GaN and AlN are 8% too narrow, and the other hybrids' 5 to 16% too wide. Oxides' gaps may be further off.", "relaxation_energies": "Missed. 20 were too large by 0.17 eV on average (53% of the measured mean), as an offset and not a factor, and the other hybrids' were larger still. In GaN about 0.07 eV of that comes from how the measured ones are defined. Changes within a host were good to 28%, and those over 0.1 eV had the right sign in 96% of pairs. Ten phonon energies were 37% too low, largely as they leave out the ions beyond the cell.", "light": "Missed. All 16 energies were too low, by 0.45 eV on average (17%; DD-r²SCAN's missed by 12% and HISS's by 11%) and by up to 1.3 in ZnO, though changes over 0.2 eV within a host all had the right sign. Ten widths in GaN were within 11% on average, but their order was unreliable.", "cross_sections": "Missed badly. 30 of 44 got a value. The 16 that release under three times their relaxation energy were off by a median factor of 10, and by up to 10⁵. The other 14 were off by a median factor of about 6,000, and by up to 10¹⁰ or more, nearly all too low, as were all 7 at attractive centres.", "barriers": "Missed. The cross-sections' own had a value for only 11, which missed by 0.02 eV on average, or as much as their size. Of the 16 classical barriers on the curves, 8 were under 0.1 eV, and the rest were 0.12 to 2.3 eV. So a high barrier or a small cross-section here doesn't show that the real capture is slow."}, "known_error": "A random sample, of 69 levels of 25 defects, was repeated in HSE06 in a cell about twice as large, at one k-point. In gaps over 2 eV the levels moved by 0.3% of the gap on average, the relaxation energies by 1.5% of their mean and the barriers by 5% of theirs. In narrower gaps those were 1.3%, 7% and 27%, the last mostly in a few cases. Cross-sections typically moved under twofold, but at worst by over 10⁵ (in Ge). By the later, fuller set of those repeats, about one in nine distances between the minima, and one in seven Huang–Rhys factors, moved by 10% or more. Searching 26 crossings in all coordinates changed their barriers by about 20% of their mean, and lowered 5 by over 0.1 eV. In a small cell, VASP's HSE06 repeated 172 sums of the two relaxation energies to 0.3% of their mean in the wider gaps, and to 0.5% in the narrower. In one more it ended in another electronic state, and was 55% higher. A barrier that rests on an extended curve is rough. Searching 61 defects again, with three times the random moves, found a lower state at 7 of their 183 stable charges (4%).", "definitions": "Q is the mass-weighted distance along the straight line from the higher charge's minimum (x = 0) to the lower's (x = 1). A charge's relaxation energy is its energy at the other's structure above its own minimum. Its phonon energy is from the cell's curvature along Q about that minimum, and its Huang–Rhys factor counts the phonons in its relaxation. A barrier on the curves is the least classical energy at which the two states meet, with the carrier at its band's edge. Tunnelling or a crossing off the line can make a real activation energy far lower, and a repulsive centre's field adds to it. Marcus's is (released − λ)²/4λ, for the mean relaxation energy λ, where the two are within twofold. A capture is inverted if it releases more than the final charge's relaxation energy. Light's energies are vertical ones, between the level and that band's edge. They're given where they lie in the gap and both charges keep the carrier on the defect, and don't show that it glows. A width is at half height, for a Gaussian. It takes one vibration along the line for all those in the cell, and so is narrower than they would give wherever soft and stiff ones both take part. A cross-section is for direct capture by many phonons alone, into one final structure, and is the coefficient over √(3kT/m), with the density-of-states mass. It leaves out capture through excited or hydrogen-like states, other vibrations, Auger capture and light, so a real one can be far larger. The carrier is taken to be in its band, though many oxides trap holes by themselves. A host's atom between the sites, with an empty site beside it, has sometimes just swung aside by about 1 Å, with its bonds whole. A small v is a vacancy.", "notes_with_values_in_HSE06_unless_they_name_another_method": ["Some of these results are doubtful; see the notes after them."], "band_gap_eV": {"HSE06": 7.82, "DD-r²SCAN": 10.58, "HISS": 8.97, "r²SCAN": 6.61}, "level_above_valence_band_eV": {"HSE06": 7.09, "DD-r²SCAN": 9.21, "HISS": 8.07, "r²SCAN": 6.27}, "distance_between_the_minima_u½Å": {"HSE06": 9.78, "DD-r²SCAN": 10.57, "HISS": 10.44, "r²SCAN": 9.44}, "longest_move_of_an_atom_Å": {"HSE06": 0.87, "DD-r²SCAN": 0.9, "HISS": 0.88, "r²SCAN": 0.84}, "part_of_each_relaxation_energy_from_ions_beyond_the_cell_eV": 0.33, "states": [{"charge": -1, "net_spin_μB": 1, "structure_in_HSE06": "One Zr lies 0.33 Å from a 4-fold site of Si, with 3 O at 1.97 to 2.00 Å and 1 S at 2.47 Å. One S lies 0.87 Å from a 2-fold site of O, with 1 Si at 2.02 Å and 1 Zr at 2.47 Å. Those two atoms are 2.47 Å apart.", "relaxation_energy_eV": {"HSE06": 2.16, "DD-r²SCAN": 2.6, "HISS": 2.52, "r²SCAN": 2.08}, "phonon_energy_meV": {"HSE06": 18, "DD-r²SCAN": 20, "HISS": 20, "r²SCAN": 17}, "Huang_Rhys_factor": {"HSE06": 110.0, "DD-r²SCAN": 120.0, "HISS": 110.0, "r²SCAN": 100.0}}, {"charge": -2, "net_spin_μB": 0, "structure_in_HSE06": "One Zr lies on a 4-fold site of Si, with 3 O at 1.97 to 2.01 Å and 1 S at 2.42 Å. One S lies between the sites, with 2 Si at 2.25 to 2.43 Å, 1 Zr at 2.42 Å and 4 O at 2.67 to 2.90 Å. A 2-fold site of O is empty, 1.39 Å from the Zr and 1.42 Å from the S. Those two atoms are 2.42 Å apart.", "relaxation_energy_eV": {"HSE06": 2.28, "DD-r²SCAN": 2.43, "HISS": 2.43, "r²SCAN": 1.95}, "phonon_energy_meV": {"HSE06": 27, "DD-r²SCAN": 27, "HISS": 27, "r²SCAN": 26}, "Huang_Rhys_factor": {"HSE06": 76.0, "DD-r²SCAN": 80.0, "HISS": 80.0, "r²SCAN": 65.0}}], "electron_capture": {"reaction": "S_O–Zr_Si(-1) + e⁻ → S_O–Zr_Si(-2)", "centre": "repulsive", "energy_released_eV": {"HSE06": 0.74, "DD-r²SCAN": 1.37, "HISS": 0.9, "r²SCAN": 0.33}, "Marcus's_barrier_eV": {"HSE06": 0.25, "DD-r²SCAN": 0.13, "HISS": 0.25, "r²SCAN": 0.35}, "absorbed_light_that_frees_the_carrier_eV": {"HSE06": 2.9, "DD-r²SCAN": 3.97, "HISS": 3.42, "r²SCAN": 2.41}, "doubts_on_the_cross_section": "A point charge overstates the repulsion of so heavy or weakly screened a carrier.", "direct_multiphonon_cross_section_at_300_K_cm²": {"HSE06": "under 1e-24", "DD-r²SCAN": "under 1e-24", "HISS": "under 1e-24", "r²SCAN": "under 1e-24"}, "in_HSE06": {"coupling_eV_per_u½Å": 0.04, "coupling_taken_at": "S_O–Zr_Si(-2)", "Sommerfeld_factor_at_300_K": 3.5e-05}}, "hole_capture": {"reaction": "S_O–Zr_Si(-2) + h⁺ → S_O–Zr_Si(-1)", "centre": "attractive", "energy_released_eV": {"HSE06": 7.09, "DD-r²SCAN": 9.21, "HISS": 8.07, "r²SCAN": 6.27}, "barrier_rests_on_an_extended_curve_in": "HSE06, DD-r²SCAN, HISS and r²SCAN", "barrier_on_the_curves_eV": {"HSE06": "over 2.5", "DD-r²SCAN": "over 2.5", "HISS": "over 2.5", "r²SCAN": "over 2.5"}, "Marcus's_barrier_eV": {"HSE06": "over 2.5", "DD-r²SCAN": "over 2.5", "HISS": "over 2.5", "r²SCAN": 2.25}, "emitted_light_eV": {"HSE06": 4.92, "DD-r²SCAN": 6.61, "HISS": 5.55, "r²SCAN": 4.19}, "its_width_at_0_K_eV": {"HSE06": 0.6, "DD-r²SCAN": 0.62, "HISS": 0.61, "r²SCAN": 0.6}, "doubts_on_the_cross_section": "In HSE06 the capture releases over three times its relaxation energy, where one vibration gives far too little, and other routes usually take over. An attractive centre often captures much faster through its hydrogen-like states.", "direct_multiphonon_cross_section_at_300_K_cm²": {"HSE06": "under 1e-24", "DD-r²SCAN": "under 1e-24", "HISS": "under 1e-24", "r²SCAN": "under 1e-24"}, "in_HSE06": {"coupling_eV_per_u½Å": 0.022, "coupling_taken_at": "S_O–Zr_Si(-2)", "Sommerfeld_factor_at_300_K": 130.0}}, "agreement_between_methods": {"the_level_lies": {"in the gap's upper half": "HSE06, DD-r²SCAN, HISS and r²SCAN"}, "the_lower_barrier_on_the_curves_is": {"the electron's": "HSE06, DD-r²SCAN, HISS and r²SCAN"}, "the_electron's_capture_is": {"not inverted": "HSE06, DD-r²SCAN, HISS and r²SCAN"}, "the_hole's_capture_is": {"inverted": "HSE06, DD-r²SCAN, HISS and r²SCAN"}, "range_of_λ_among_the_hybrids_as_percent_of_its_mean": 12}, "atoms_in_HSE06": {"orbital_that_takes_the_carrier": "By Löwdin's projections at x = 0.5 and one k-point, which can make like atoms differ, it has 42% on Zr1 (mostly d), 23% on Si1 (mostly p) and 11% on S1 (mostly p), and 2% on the half of the atoms that is furthest from the defect.", "bonds_and_near_distances_that_change_most_Å_from_-1_to_-2": ["Si2–S1 3.093 → 2.254", "Si1–S1 2.025 → 2.425", "Si2–O8 1.621 → 1.694", "Si1–O4 1.628 → 1.698", "Si2–O6 1.606 → 1.665", "Si2–O5 1.616 → 1.673"], "columns": "atom | place at x = 0, in Å from the defect's middle | move to x = 1, in Å | moments at x = 0 and 1, in μB | Bader charges likewise", "nearest_atoms": ["Zr1 | -0.95 0.05 -0.78 | 0.39 -0.08 0.26 | 0.67 0.00 | 2.15 2.42", "S1 | 0.95 -0.05 0.78 | -0.26 0.38 0.73 | 0.07 0.00 | -1.40 -1.30", "O1 | -1.99 1.33 0.29 | 0.28 0.17 -0.30 | 0.02 0.00 | -1.54 -1.53", "O2 | -2.25 -1.20 -1.65 | 0.32 -0.07 0.30 | 0.03 0.00 | -1.55 -1.55", "O3 | 0.30 0.65 -2.22 | 0.13 -0.03 0.13 | 0.03 0.00 | -1.54 -1.52", "Si1 | 0.93 -2.04 1.11 | -0.21 0.04 -0.23 | 0.06 0.00 | 3.21 2.03", "O4 | 2.40 -2.37 1.72 | -0.08 0.31 -0.28 | 0.00 0.00 | -1.69 -1.69", "O5 | 2.35 2.08 2.31 | 0.09 0.21 0.09 | 0.00 0.00 | -1.68 -1.68", "O6 | 0.37 0.86 3.65 | 0.14 0.20 0.42 | 0.00 0.00 | -1.68 -1.68", "Si2 | 0.85 2.20 2.90 | -0.02 -0.05 -0.06 | 0.00 0.00 | 3.35 3.28", "O7 | 0.84 -3.07 -0.15 | -0.09 -0.36 0.15 | 0.02 0.00 | -1.69 -1.69", "O8 | 0.86 3.35 4.05 | 0.00 0.07 -0.09 | 0.00 0.00 | -1.68 -1.66"]}, "curves_in_HSE06": {"columns": "x | Q in u½Å | the cell's energy in eV above its own minimum, of S_O–Zr_Si(-1) | of S_O–Zr_Si(-2). Brackets mark a point that the curve leaves out, as one charge's electrons are changing their state there or before it, and a dash one that wasn't obtained.", "points": ["-0.69 | -6.70 | 2.624 | (4.672)", "-0.52 | -5.12 | 1.422 | (3.480)", "-0.36 | -3.53 | 0.625 | (2.681)", "-0.22 | -2.12 | 0.207 | (2.245)", "0.00 | 0.00 | 0.000 | 1.945", "0.12 | 1.22 | 0.050 | 1.869", "0.25 | 2.45 | 0.168 | 1.762", "0.38 | 3.67 | 0.305 | 1.545", "0.50 | 4.89 | 0.444 | 1.203", "0.62 | 6.11 | 0.612 | 0.795", "0.75 | 7.34 | 0.866 | 0.404", "0.88 | 8.56 | 1.258 | 0.113", "1.00 | 9.78 | 1.831 | 0.000", "1.14 | 11.18 | 2.752 | 0.182", "1.25 | 12.27 | 3.687 | 0.627", "1.37 | 13.40 | (4.854) | 1.427", "1.48 | 14.51 | – | 2.629"]}, "host_crystal": {"primitive_cell_Å": ["4.9192 0.0000 0.0000", "-2.4596 4.2602 0.0000", "0.0000 0.0000 5.4160"], "supercell_matrix": [[-2, 1, 0], [-2, -3, 0], [2, 1, 2]], "nearest_image_Å": 13, "means_over_directions_in_r²SCAN": {"optical_permittivity": 2.4, "static_permittivity": 4.5, "mean_longitudinal_optical_phonon_meV": 124}, "masses_of_one_band_and_valley_in_HSE06": {"electron": {"density_of_states": 0.49, "harmonic_mean": 0.49}, "hole": {"density_of_states": 4.2, "harmonic_mean": 3.0}}}, "notes_on_the_results": {"notes_with_values_in_HSE06_unless_they_name_another_method": ["In S_O–Zr_Si(-2), S has left its site.", "At the other charge's structure S_O–Zr_Si(-2) has a lower electronic state than the one whose values are given: by 0.11 eV in HSE06 (net spin 0 μB), 0.12 eV in DD-r²SCAN (net spin 0 μB), 0.10 eV in HISS (net spin 0 μB) and 0.11 eV in r²SCAN (net spin 0 μB).", "In HSE06, DD-r²SCAN, HISS and r²SCAN an atom moves by over 0.6 Å, so one straight vibration describes the change only roughly.", "In r²SCAN the relaxation energy of S_O–Zr_Si(-2) is from a calculated point that the curves leave out, where the carrier has partly spread. The extended curve passes above it, at 2.20 eV, since the spreading lowers that point and the extension can overshoot.", "A level that involves a strongly relaxed state can depend on the cell. "]}, "run_times": ["HSE06 relaxation and search for lower electronic states in our DFT code, 3 runs (144 atoms): 19 to 24 s each on one H100.", "HSE06 in our DFT code: both charges' relaxations, the points of both curves, and the searches for lower electronic states (144 atoms): 158 s on one H100.", "HSE06 relaxation of the perfect supercell, and band edges in the primitive cell, in our DFT code (144 atoms): 15 s on one H200.", "HSE06 electron–phonon couplings with the band edges in our DFT code (144 atoms): 106 s on one H100.", "DD-r²SCAN in our DFT code: both charges' relaxations, the points of both curves, and the searches for lower electronic states (144 atoms): 319 s on one H100.", "DD-r²SCAN relaxation of the perfect supercell, and band edges in the primitive cell, in our DFT code (144 atoms): 14 s on one H200.", "HISS in our DFT code: both charges' relaxations, the points of both curves, and the searches for lower electronic states (144 atoms): 352 s on one H100.", "HISS relaxation of the perfect supercell, and band edges in the primitive cell, in our DFT code (144 atoms): 24 s on one H200.", "r²SCAN in our DFT code: both charges' relaxations, the points of both curves, and the searches for lower electronic states (144 atoms): 769 s on 32 vCPUs (AMD EPYC 9755).", "r²SCAN relaxation of the perfect supercell, and band edges in the primitive cell, in our DFT code (144 atoms): 10 s on 32 vCPUs (AMD EPYC)."]}